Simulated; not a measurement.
{"formula": "Pt2AuIn2", "space_group": "Immm", "property": "Bader charges", "method": {"name": "r²SCAN, with Bader's analysis of the density", "program": "our DFT code", "known_error": "In our tests on over 100 crystals, our DFT code's and VASP's mean charges of an element differed by 0.01 e in the median, and by about 0.3 e at most, in perchlorates, where our DFT code's match a calculation with all the electrons."}, "notes": ["A Bader charge is not an oxidation state: in a salt it's usually smaller, and in an alloy it also counts how the atoms share the space.", "Our own script averages the atoms' charges, and gives any maximum of the density on a bond between two like atoms of a non-metal or metalloid to those atoms.", "Electrons between the atoms, as in an electride, count as an atom's unless the density has a maximum there.", "The values leave out spin–orbit coupling."], "structure": {"cell": {"a": 3.942, "b": 6.533, "c": 7.289}, "sites": [["Pt", "4g", 0, 0.292, 0], ["Au", "2b", 0, 0.5, 0.5], ["In", "4i", 0, 0, 0.2889]], "relaxed_in": "r²SCAN", "starting_structure": "a calculated one from the Alexandria database"}, "values": {"mean_charges_e": {"Pt": -0.77, "Au": -0.33, "In": 0.94}, "mean_basin_volumes_Å3": {"Pt": 21.1, "Au": 20.0, "In": 15.8}}, "ground_state": {"method": "r²SCAN", "program": "our DFT code", "energy_above_hull_meV_per_atom": 104, "magnetic_order": "none"}, "run_times": {"this_property": ["Our DFT code, r²SCAN single point with Bader charges (5 atoms, 1,215 k-points): 40 s on 4 vCPUs (Intel Xeon)."]}}